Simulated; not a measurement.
{"formula": "SrPtSn2Si", "space_group": "I4mm", "property": "orbital make-up of the electronic states", "method": {"name": "r²SCAN, with Löwdin's projections of the states", "program": "our DFT code", "known_error": "In our tests on 61 crystals, our DFT code and VASP agreed within 0.05 eV on a centre and 1 point on a share nine times in ten, but another choice of orbitals often changes a share by 10 to 60% of itself, and typically moves a centre by 0.1 eV, or by 0.3 for an early metal's d and 0.7 for a metal's p."}, "notes": ["Our DFT code projects the states on free atoms' orbitals, made orthogonal by Löwdin's method, and our own script averages over energy, so counts and shares are approximate.", "A shell's centre is the mean energy of the middle 80% of its filled states, over all its element's atoms, and its marks are the means around their 10% and 90% points. Its count includes its share of the bonds, so a formally empty shell has one too.", "Energies are from the Fermi level, and states are counted down to −12 eV, or −17 for Sn 5s, Sn 5p and Si 3p. A shell may have gaps between its marks, so its centre is a mean and needn't be a level. Weight in a distant band can pull a mark far out, and the centre too.", "Densities of states are of both spins, and are converged to about 5%, except beside narrow peaks and in dips. Those at the Fermi level are averaged over about 0.1 eV, so beside a steep edge they take in its tail.", "The rest of the states lies in shells that aren't named, such as most elements' outer s, or in no orbital, as between the atoms. Most metals' empty p shells aren't projected on, so their neighbours' counts and shares take in part of that weight.", "The empty d shell of Sr is projected on for the shares, and not for the counts.", "The d shell of Sr is wide enough to take in part of the neighbours' states, so its weight at the Fermi level can be too high.", "These states are calculated without spin–orbit coupling, which would split Pt 5d and Sn 5p.", "The remaining notes are on the crystal's structure and ground state.", "r²SCAN puts grey tin, the reference for Sn, about 0.1 eV per atom too far below white tin, the metal (against the real difference in Mehl et al., arXiv:2010.07168). So a metal's formation energy can be about 0.1 eV too high for each Sn atom, as our fit to measured intermetallics also finds, with a wide scatter. That changes its energy above the hull only where elemental Sn is a competing phase."], "values": {"filled_shells": {"Pt 5d": {"electrons_per_atom": 9.1, "centre_eV": -3.98, "lower_mark_eV": -5.6, "upper_mark_eV": -2.3}, "Sn 5s": {"electrons_per_atom": 1.5, "centre_eV": -7.35, "lower_mark_eV": -10.6, "upper_mark_eV": -1.8}, "Sn 5p": {"electrons_per_atom": 2.8, "centre_eV": -3.55, "lower_mark_eV": -8.2, "upper_mark_eV": -0.8}, "Si 3p": {"electrons_per_atom": 3.0, "centre_eV": -3.32, "lower_mark_eV": -7.3, "upper_mark_eV": -0.7}}, "states_at_the_fermi_level_per_eV_per_atom": 0.27, "mean_states_per_eV_per_atom_in_ranges_from_the_fermi_level": {"−1.5 to 0 eV": 0.4, "−0.3 to 0 eV": 0.27, "0 to 0.3 eV": 0.27, "0 to 1.5 eV": 0.28}, "shares_at_the_fermi_level_percent": {"Sn 5p": 38, "Si 3p": 22, "Pt 5d": 13, "Sr 4d": 12, "Sn 5s": 7, "the rest": 8}, "states_at_the_fermi_level_per_eV_per_atom_of_its_element": {"Sr 4d": 0.16, "Pt 5d": 0.17, "Sn 5s": 0.045, "Sn 5p": 0.25, "Si 3p": 0.3}}, "structure": {"cell": {"a": 4.674, "c": 10.711}, "sites": [["Sr", "2a", 0, 0, 0], ["Pt", "2a", 0, 0, 0.3702], ["Sn", "4b", 0, 0.5, 0.2431], ["Si", "2a", 0, 0, 0.5867]], "relaxed_in": "r²SCAN", "starting_structure": "a calculated one from the Open Quantum Materials Database"}, "ground_state": {"method": "r²SCAN", "program": "our DFT code", "energy_above_hull_meV_per_atom": 44, "magnetic_order": "none"}, "notes_on_the_results": {"notes": ["Within 1.5 eV of the Fermi level the density of states, per eV and atom and averaged over about 0.1 eV, is highest (0.52) at −0.95 eV. Within 1.5 eV of the Fermi level it is lowest (0.20) at +0.80 eV."]}, "run_times": {"this_property": ["Our DFT code, r²SCAN single point with density of states, 2 runs (5 atoms, 8×8×8 k-mesh, 15×15×15 k-mesh for the density of states): 41 to 53 s each on 4 vCPUs (AMD EPYC).", "Of these, the runs added for the analysis of the shells (methods run: r²SCAN) used 2.7 vCPU-minutes.", "Of these, the runs added for the analysis of the Fermi level (methods run: r²SCAN) used 3.5 vCPU-minutes.", "A calculation may also rest on runs that weren't added for it."]}}